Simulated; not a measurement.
{"formula": "YNbO2(SeO3)2", "space_group": "Cmce", "property": "electric field gradients and quadrupole couplings", "method": {"name": "r²SCAN", "program": "dft", "known_error": "In our tests on 74 crystals, 83 quadrupole couplings of various elements lay typically 10% from the measured ones, and within 25% four times in five, though small ones can be far off."}, "notes": ["The gradients are for atoms at rest. Vzz is the tensor's principal value of largest size. A coupling is the size of eQVzz/h, for the isotope's tabulated quadrupole moment Q (Stone, IAEA, INDC(NDS)-0833, 2021). A site's number counts its element's sites in the structure's order.", "The remaining notes are on the crystal's structure and ground state.", "The gap in r²SCAN is typically 20 to 30% too narrow, by our tests."], "values": {"sites": {"Y": {"Vzz_1e21_V_per_m2": 4.0, "asymmetry": 0.06}, "Nb": {"Vzz_1e21_V_per_m2": 14.7, "asymmetry": 0.33, "Vzz_axis": "at 90° to its shortest bond (to O)", "isotope": "93Nb", "quadrupole_coupling_size_MHz": 114, "highest_NQR_line_MHz": 18.8}, "Se1": {"Vzz_1e21_V_per_m2": -36.1, "asymmetry": 0.03}, "Se2": {"Vzz_1e21_V_per_m2": -37.8, "asymmetry": 0.03}, "O1": {"Vzz_1e21_V_per_m2": 2.55, "asymmetry": 0.54, "isotope": "17O", "quadrupole_coupling_size_MHz": 1.58, "highest_NQR_line_MHz": 0.451}, "O2": {"Vzz_1e21_V_per_m2": 14.0, "asymmetry": 0.2, "isotope": "17O", "quadrupole_coupling_size_MHz": 8.65, "highest_NQR_line_MHz": 2.58}, "O3": {"Vzz_1e21_V_per_m2": -4.14, "asymmetry": 0.46, "isotope": "17O", "quadrupole_coupling_size_MHz": 2.56, "highest_NQR_line_MHz": 0.74}, "O4": {"Vzz_1e21_V_per_m2": 14.8, "asymmetry": 0.23, "isotope": "17O", "quadrupole_coupling_size_MHz": 9.13, "highest_NQR_line_MHz": 2.71}, "O5": {"Vzz_1e21_V_per_m2": 13.5, "asymmetry": 0.25, "isotope": "17O", "quadrupole_coupling_size_MHz": 8.37, "highest_NQR_line_MHz": 2.48}, "O6": {"Vzz_1e21_V_per_m2": 13.3, "asymmetry": 0.23, "isotope": "17O", "quadrupole_coupling_size_MHz": 8.21, "highest_NQR_line_MHz": 2.44}}}, "structure": {"cell": {"a": 7.582, "b": 7.964, "c": 21.573}, "sites": [["Y", "8d", 0.246, 0, 0], ["Nb", "8e", 0.25, -0.0016, 0.25], ["Se", "8f", 0, 0.147, 0.1326], ["Se", "8f", 0, 0.1851, 0.4026], ["O", "8e", 0.25, 0.2729, 0.25], ["O", "8f", 0, 0.0138, 0.5655], ["O", "8f", 0, 0.0241, 0.2713], ["O", "8f", 0, 0.0753, 0.0581], ["O", "16g", 0.1759, 0.0295, 0.1581], ["O", "16g", 0.1753, 0.2469, 0.9459]], "relaxed_in": "r²SCAN", "starting_structure": "a calculated one from the Materials Cloud three-dimensional crystals database, as copied in the data set Massive Atomic Diversity"}, "ground_state": {"method": "r²SCAN", "program": "dft", "energy_above_hull_meV_per_atom": 0, "magnetic_order": "none"}, "notes_on_the_results": {"notes": ["By Löwdin's projections, Nb's d orbitals hold 3.01 electrons, and dxy + dx²−y² − (dxz + dyz)/2 − dz² is +0.17, with z along the axis of Vzz. These counts move charge from anions to cations, so they compare only between sites with like neighbours, and to about 0.03 electron. A positive imbalance makes Vzz more positive, but uneven p orbitals, which aren't counted, often outweigh it."]}, "run_times": {"this_property": ["r²SCAN single point with electric field gradients (48 atoms, 64 k-points): 38 s on 16 vCPUs (AMD EPYC).", "r²SCAN single point (48 atoms, 64 k-points): 46 s on 16 vCPUs (AMD EPYC).", "Together these used 22 vCPU-minutes."]}}